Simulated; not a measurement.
{"material": "amorphous SiO₂/largely crystalline HfO₂ with an oxide layer of 50% Lu and 50% Mo", "family": "dipole layers between amorphous silica and largely crystalline hafnia", "design": {"dopant": "Lu", "codopant": "Mo", "share": 50}, "added_cations_1e14_per_cm2": {"Lu": 3.63, "Mo": 3.63}, "method": "Learned potentials made this structure. NEP89 quenched the two films, and PET-MAD relaxed them, and then, with every mass set to 25 u, melted the middle of the stack at 5000 K, held it at 3200 K for 4.5 ps, cooled it to 1400 K in 9 ps and then to 100 K, and relaxed it. r²SCAN at 500 eV (PAW, Γ point, dipole correction) then relaxed it for up to 12 steps, towards 0.12 eV/Å. Atoms tagged 0 stayed where the potentials put them, and those tagged 2 moved as one body. The undoped stacks' and crystalline oxides' values were calculated beforehand in the DFT code, with the same PAW files. A threshold shift is the vacuum step of a blank, which is the same stack with a layer of HfO₂, less this stack's.", "check_against_measurements": "This method missed its check: for six elements, differences between mean shifts were 0.32 V off, where 0.25 was allowed and predicting no change gives 0.44. That supports a large change's direction, and not its size. The other quantities are unchecked. No measured shift was compared for Lu. No measured shift was compared for Mo.", "limits": "There is no silicon channel, gate metal or fixed charge, and the layer was put at the interface by hand. The potentials have no explicit long-range electrostatics. PET-MAD's energies favour large dipoles more than r²SCAN's do, so it probably exaggerates differences between layers. The slab's free faces can set its gap. The melt's height is fixed by an assumed volume for each oxide, which the added thickness mostly repeats.", "note": "This is one small glass. Its step scatters from glass to glass by 0.6 to 1.2 V, depending on the layer, so only the mean of many is a prediction. A state's shares are as the DFT code divides it among the atoms, and another division would give other shares.", "zero_of_the_shifts": "The blank only adds HfO₂ to HfO₂, which should shift nothing, yet its vacuum step lies 0.26 ± 0.05 V from that of the stack with no layer, for an unknown cause. So the zero of these shifts is unsure by about that much, and those from the blank were mostly more negative than the measured ones. This layer's mean shift is negative from the blank and positive from the stack with no layer, so the calculation doesn't show which way it moves a threshold.", "threshold_shift_of_all_cells_V": {"mean": -0.122, "standard_error": 0.081, "cells": 127, "mean_from_the_stack_with_no_layer": 0.147}, "r2SCAN": {"vacuum_step_hafnia_less_silica_eV": -0.96, "slab_gap_eV": 2.485, "highest_filled_state_shares": {"O": 0.95, "Si": 0.0, "Hf": 0.05, "Lu": 0.0, "Mo": 0.0}, "lowest_empty_state_shares": {"O": 0.37, "Si": 0.0, "Hf": 0.06, "Lu": 0.01, "Mo": 0.56}, "threshold_shift_V": -0.462, "largest_force_left_eV_per_angstrom": 0.091, "dopants": {"Lu": {"effective_coordination_number": 5.37, "oxygen_bond_angstrom": 2.212, "share_of_its_oxygens_on_Si": 0.36, "share_of_its_oxygens_on_Hf": 0.5}, "Mo": {"effective_coordination_number": 4.03, "oxygen_bond_angstrom": 1.779, "share_of_its_oxygens_on_Si": 0.06, "share_of_its_oxygens_on_Hf": 0.53}}, "Si_O_Si_bridges": 43, "oxygens_on_one_Si": 10, "O_O_bonds": 0}, "structure_from_the_learned_potentials": {"cell_angstrom": [10.5, 10.5, 30.0], "elements": "O O Si O O O O O O Si Si O Si Si Si O O O Si O O O Si O O O Si Si O O Si O O O Si O Si O O Si O O O O O Si O Si O Si Si O O Si Si Si O O O O O Si O O O O Si Si O O O O Hf Hf O Hf O O Hf O Hf O O Hf Hf O Hf O Hf O O O O O O Hf O O O O O Hf O Hf O O Hf Hf O O Hf O O O O O O O O O Hf O O O O Hf O O Hf Hf Hf O O Hf O Hf Hf O O O O O Hf O Lu O O O Mo O Mo O O O Lu Lu O Mo Lu O O O Mo O O O O O O O", "tags": "10000100011111010100010000011110100100011101110110011100100100010010101011121212111122212122221111112211112121212221212212112212111122222222112211111111111111111111111111", "positions_angstrom": [[5.058, 4.176, 10.147], [2.27, 1.735, 8.397], [4.449, 5.534, 6.199], [8.019, 7.15, 5.206], [8.524, 3.012, 6.431], [10.458, 5.159, 10.483], [5.318, 6.712, 5.458], [0.569, 9.319, 8.647], [6.514, 10.289, 7.697], [4.97, 9.49, 10.616], [1.21, 10.002, 13.398], [5.691, 8.492, 9.579], [3.349, 0.953, 9.401], [0.478, 1.997, 12.277], [6.81, 8.898, 8.514], [1.369, 6.293, 14.99], [5.598, 1.404, 5.834], [8.314, 9.062, 9.136], [6.651, 0.181, 6.099], [6.735, 7.722, 7.404], [9.37, 0.597, 7.85], [1.522, 2.771, 13.145], [8.494, 4.187, 7.544], [1.124, 5.967, 8.322], [9.398, 8.479, 6.897], [2.342, 7.92, 7.175], [1.857, 1.486, 6.809], [9.784, 3.721, 10.186], [4.836, 0.488, 9.98], [4.901, 0.752, 13.515], [8.006, 2.714, 12.364], [7.057, 4.287, 8.244], [7.669, 2.05, 15.403], [2.818, 5.676, 6.105], [5.484, 4.293, 8.589], [3.19, 2.105, 10.582], [4.62, 2.615, 6.332], [8.17, 0.663, 5.662], [8.886, 5.684, 7.127], [2.685, 7.775, 11.833], [10.258, 9.665, 14.088], [8.352, 5.237, 18.965], [1.88, 10.378, 6.577], [3.635, 6.649, 12.41], [0.188, 2.518, 10.767], [1.377, 5.749, 9.93], [4.791, 5.529, 7.794], [3.642, 3.639, 10.882], [3.577, 8.98, 11.211], [1.972, 9.331, 7.81], [1.638, 6.504, 6.856], [8.394, 3.578, 11.054], [0.872, 0.422, 12.102], [6.841, 3.402, 14.997], [9.27, 1.555, 6.527], [6.573, 7.714, 5.784], [1.718, 7.149, 10.668], [0.367, 1.914, 6.25], [4.869, 4.063, 5.599], [7.056, 1.46, 12.061], [4.868, 2.918, 7.933], [9.285, 6.987, 6.245], [3.149, 9.836, 8.802], [7.178, 3.701, 13.38], [9.59, 3.572, 8.572], [6.321, 9.27, 5.312], [6.241, 0.292, 12.856], [9.541, 9.507, 8.153], [2.475, 3.784, 15.724], [3.066, 2.214, 6.012], [2.522, 4.649, 10.269], [0.346, 6.641, 5.854], [8.066, 4.354, 20.736], [1.648, 5.162, 20.66], [10.389, 0.873, 16.188], [3.092, 0.718, 23.256], [9.445, 2.923, 19.911], [8.341, 9.809, 22.778], [5.066, 6.94, 20.545], [6.59, 7.404, 24.791], [2.252, 7.999, 18.204], [4.288, 5.789, 15.005], [6.28, 8.599, 20.618], [1.013, 9.597, 20.663], [10.091, 5.965, 23.268], [3.087, 4.591, 24.741], [8.345, 3.3, 24.364], [6.153, 10.395, 16.68], [4.843, 8.552, 24.362], [3.994, 8.481, 19.423], [1.343, 7.081, 22.975], [4.84, 1.836, 22.971], [4.842, 7.083, 22.973], [3.089, 9.842, 24.724], [2.952, 0.117, 21.1], [8.058, 9.73, 20.701], [2.886, 3.727, 20.15], [3.423, 1.368, 16.406], [6.62, 6.933, 12.738], [9.606, 8.444, 20.327], [10.09, 7.403, 24.79], [3.092, 5.964, 23.268], [3.253, 6.202, 21.201], [9.784, 6.779, 19.195], [1.921, 8.939, 16.395], [10.024, 0.32, 21.082], [6.59, 5.968, 23.265], [4.791, 10.231, 20.411], [10.095, 2.151, 24.784], [7.613, 10.02, 18.745], [8.342, 8.555, 24.362], [8.882, 8.206, 11.73], [8.346, 4.56, 22.785], [1.346, 1.835, 22.966], [1.337, 9.807, 22.777], [7.424, 9.989, 13.776], [6.594, 9.847, 24.734], [1.548, 9.916, 18.731], [4.847, 9.808, 22.778], [10.096, 4.593, 24.742], [8.954, 0.573, 14.97], [3.091, 2.148, 24.791], [8.161, 7.535, 18.081], [10.065, 5.626, 21.075], [4.837, 4.557, 22.785], [4.841, 3.3, 24.366], [0.291, 7.342, 17.56], [6.592, 4.594, 24.736], [4.821, 3.447, 19.608], [5.253, 1.669, 16.959], [1.701, 0.419, 16.776], [6.745, 5.953, 21.203], [8.34, 7.084, 22.973], [10.093, 0.716, 23.258], [6.591, 2.154, 24.787], [1.342, 8.551, 24.362], [6.591, 0.718, 23.259], [3.094, 7.401, 24.794], [10.091, 9.845, 24.733], [8.343, 1.835, 22.971], [8.596, 9.319, 16.094], [6.556, 0.559, 21.163], [1.344, 3.3, 24.364], [1.342, 4.556, 22.782], [0.068, 7.941, 15.542], [5.155, 5.549, 19.153], [6.073, 9.553, 11.815], [5.649, 3.459, 17.784], [10.426, 3.273, 18.439], [2.918, 6.182, 17.438], [7.236, 8.988, 17.276], [1.169, 2.052, 18.161], [1.777, 8.538, 12.973], [2.054, 0.344, 14.492], [5.11, 5.465, 13.095], [6.714, 5.65, 17.578], [9.491, 3.433, 17.047], [2.729, 5.492, 15.785], [3.363, 2.135, 14.121], [7.086, 4.795, 15.712], [9.394, 2.02, 13.054], [4.043, 3.724, 12.452], [7.884, 8.117, 13.069], [4.775, 1.297, 19.026], [0.682, 4.932, 18.817], [6.461, 3.278, 20.626], [5.292, 2.893, 15.176], [6.008, 7.745, 16.914], [8.812, 7.318, 14.331], [1.345, 7.394, 19.926]]}, "structure_after_r2SCAN": {"cell_angstrom": [10.5, 10.5, 30.0], "elements": "O O Si O O O O O O Si Si O Si Si Si O O O Si O O O Si O O O Si Si O O Si O O O Si O Si O O Si O O O O O Si O Si O Si Si O O Si Si Si O O O O O Si O O O O Si Si O O O O Hf Hf O Hf O O Hf O Hf O O Hf Hf O Hf O Hf O O O O O O Hf O O O O O Hf O Hf O O Hf Hf O O Hf O O O O O O O O O Hf O O O O Hf O O Hf Hf Hf O O Hf O Hf Hf O O O O O Hf O Lu O O O Mo O Mo O O O Lu Lu O Mo Lu O O O Mo O O O O O O O", "tags": "10000100011111010100010000011110100100011101110110011100100100010010101011121212111122212122221111112211112121212221212212112212111122222222112211111111111111111111111111", "positions_angstrom": [[5.071, 4.191, 10.147], [2.27, 1.735, 8.397], [4.449, 5.534, 6.199], [8.019, 7.15, 5.206], [8.524, 3.012, 6.431], [10.483, 5.194, 10.479], [5.318, 6.712, 5.458], [0.569, 9.319, 8.647], [6.514, 10.289, 7.697], [5.0, 9.532, 10.611], [1.275, 10.066, 13.372], [5.699, 8.502, 9.59], [3.346, 0.957, 9.404], [0.519, 2.046, 12.246], [6.81, 8.898, 8.514], [1.458, 6.387, 14.94], [5.598, 1.404, 5.834], [8.313, 9.062, 9.13], [6.651, 0.181, 6.099], [6.735, 7.722, 7.404], [9.37, 0.597, 7.85], [1.568, 2.829, 13.102], [8.494, 4.187, 7.544], [1.124, 5.967, 8.322], [9.398, 8.479, 6.897], [2.342, 7.92, 7.175], [1.857, 1.486, 6.809], [9.81, 3.756, 10.175], [4.85, 0.511, 9.945], [4.95, 0.826, 13.501], [8.053, 2.78, 12.357], [7.057, 4.287, 8.244], [7.771, 2.159, 15.35], [2.818, 5.676, 6.105], [5.484, 4.293, 8.589], [3.204, 2.126, 10.577], [4.62, 2.615, 6.332], [8.17, 0.663, 5.662], [8.886, 5.684, 7.127], [2.723, 7.816, 11.822], [10.323, 9.753, 14.073], [8.364, 5.36, 18.944], [1.88, 10.378, 6.577], [3.686, 6.688, 12.376], [0.226, 2.558, 10.736], [1.403, 5.777, 9.931], [4.791, 5.529, 7.794], [3.655, 3.659, 10.886], [3.612, 9.036, 11.222], [1.972, 9.331, 7.81], [1.638, 6.504, 6.856], [8.424, 3.633, 11.041], [0.926, 0.473, 12.068], [6.913, 3.495, 14.985], [9.27, 1.555, 6.527], [6.573, 7.714, 5.784], [1.764, 7.181, 10.651], [0.367, 1.914, 6.25], [4.869, 4.063, 5.599], [7.099, 1.531, 12.052], [4.868, 2.918, 7.933], [9.285, 6.987, 6.245], [3.149, 9.836, 8.802], [7.229, 3.789, 13.357], [9.59, 3.572, 8.572], [6.321, 9.27, 5.312], [6.287, 0.361, 12.844], [9.541, 9.507, 8.153], [2.593, 3.897, 15.664], [3.066, 2.214, 6.012], [2.541, 4.67, 10.264], [0.346, 6.641, 5.854], [8.095, 4.485, 20.72], [1.672, 5.295, 20.644], [10.466, 1.013, 16.13], [3.11, 0.837, 23.243], [9.461, 3.037, 19.924], [8.36, 9.929, 22.764], [5.087, 7.066, 20.541], [6.608, 7.524, 24.777], [2.28, 8.103, 18.173], [4.391, 5.926, 14.956], [6.308, 8.724, 20.593], [1.034, 9.716, 20.649], [10.109, 6.085, 23.254], [3.106, 4.711, 24.728], [8.363, 3.42, 24.35], [6.262, 10.567, 16.669], [4.861, 8.672, 24.348], [4.01, 8.602, 19.405], [1.361, 7.201, 22.962], [4.858, 1.956, 22.957], [4.86, 7.203, 22.959], [3.108, 9.961, 24.711], [2.979, 0.236, 21.084], [8.087, 9.856, 20.682], [2.917, 3.873, 20.136], [3.463, 1.456, 16.402], [6.688, 7.005, 12.646], [9.64, 8.562, 20.312], [10.108, 7.523, 24.777], [3.11, 6.084, 23.254], [3.274, 6.338, 21.191], [9.809, 6.897, 19.17], [1.944, 9.045, 16.376], [10.055, 0.437, 21.064], [6.609, 6.087, 23.251], [4.816, 10.35, 20.402], [10.114, 2.27, 24.771], [7.693, 10.144, 18.722], [8.36, 8.675, 24.349], [8.954, 8.327, 11.715], [8.365, 4.679, 22.771], [1.364, 1.955, 22.952], [1.355, 9.927, 22.764], [7.466, 10.047, 13.756], [6.612, 9.967, 24.72], [1.575, 10.014, 18.709], [4.865, 9.928, 22.765], [10.114, 4.713, 24.728], [9.018, 0.651, 14.959], [3.11, 2.267, 24.777], [8.204, 7.668, 18.07], [10.074, 5.75, 21.058], [4.855, 4.677, 22.772], [4.859, 3.42, 24.352], [0.325, 7.429, 17.526], [6.61, 4.714, 24.722], [4.856, 3.594, 19.589], [5.279, 1.793, 16.972], [1.736, 0.527, 16.785], [6.763, 6.078, 21.192], [8.358, 7.204, 22.96], [10.112, 0.836, 23.244], [6.61, 2.273, 24.773], [1.36, 8.671, 24.349], [6.61, 0.838, 23.246], [3.112, 7.521, 24.78], [10.109, 9.965, 24.719], [8.361, 1.955, 22.958], [8.681, 9.424, 16.09], [6.582, 0.677, 21.146], [1.362, 3.42, 24.35], [1.36, 4.676, 22.769], [0.128, 8.008, 15.501], [5.181, 5.689, 19.139], [6.118, 9.63, 11.791], [5.674, 3.603, 17.761], [10.449, 3.37, 18.451], [2.981, 6.299, 17.386], [7.288, 9.116, 17.254], [1.196, 2.149, 18.174], [1.813, 8.583, 12.958], [2.132, 0.41, 14.448], [5.194, 5.513, 13.041], [6.727, 5.783, 17.547], [9.51, 3.504, 17.06], [2.832, 5.609, 15.731], [3.409, 2.217, 14.11], [7.162, 4.891, 15.698], [9.445, 2.082, 13.022], [4.072, 3.767, 12.449], [7.926, 8.206, 13.028], [4.811, 1.437, 19.022], [0.707, 5.032, 18.799], [6.489, 3.412, 20.602], [5.367, 2.979, 15.168], [6.05, 7.878, 16.896], [8.849, 7.412, 14.295], [1.37, 7.478, 19.884]]}, "run_times": ["melt and quench of 2 cells with the learned potential PET-MAD, 64 runs (170 atoms): 2,502 to 6,261 s each on 4 vCPUs (AMD EPYC, Intel Xeon).", "r²SCAN relaxation, 128 runs (170 atoms): 121 to 1,230 s each on 16 vCPUs (AMD EPYC, Intel Xeon).", "HSE06 single point, 4 runs (170 atoms): 420 to 879 s each on 16 vCPUs (AMD EPYC)."]}